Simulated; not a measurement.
{"formula": "Bi4Ti3O12", "space_group": "I4/mmm", "property": "shifts of the vibrations at Γ with pressure", "method": {"name": "harmonic modes at Γ, from force constants by perturbation theory in r²SCAN, in cells with 2% less and more volume, with the shape and atoms relaxed", "program": "The DFT code, with our own scripts for the modes and their slopes", "known_error": "In our tests on 14 insulators without moments, half of 62 measured slopes, all under 10 cm⁻¹ per GPa, were met within 0.4, and nine in ten within 1.1."}, "notes": ["A Grüneisen parameter is −d ln ν/d ln V, and a slope is that times the frequency over the bulk modulus, both at zero pressure and 0 K.", "A line whose frequency is imaginary or zero is given no shift.", "Under 50 cm⁻¹ neither a Grüneisen parameter nor a slope counts as a value, since a small error in the forces can change them much.", "In our tests, two codes' Grüneisen parameters differed by up to 0.15 for lines above 170 cm⁻¹, and mostly by up to 0.4 for those from 90 to 150, and none under 90 was compared. For a line near 90 cm⁻¹ that pressure softens fast, they were −5.9 and −4.4.", "Polar modes are taken at their transverse frequencies.", "A negative frequency is an imaginary one.", "Wavevectors q are in the reciprocal axes of the conventional cell.", "The vibrations are calculated without spin–orbit coupling, which can shift them with such heavy atoms.", "The remaining notes are on the crystal's structure and ground state.", "The gap in r²SCAN is typically 20 to 30% too narrow, by our tests.", "With spin–orbit coupling a gap in r²SCAN is usually too narrow, so it needn't be nearer the real one than the gap without."], "caution": "Some of these results are doubtful; see the notes after them.", "structure": {"cell": {"a": 3.811, "c": 32.764}, "sites": [["Bi", "4e", 0, 0, 0.2886], ["Bi", "4e", 0, 0, 0.4332], ["Ti", "2a", 0, 0, 0], ["Ti", "4e", 0, 0, 0.128], ["O", "4c", 0, 0.5, 0], ["O", "4d", 0, 0.5, 0.25], ["O", "4e", 0, 0, 0.0598], ["O", "4e", 0, 0, 0.1822], ["O", "8g", 0, 0.5, 0.1156]], "relaxed_in": "r²SCAN", "starting_structure": "a calculated one from the Materials Project"}, "values": {"highest_mode_slope_cm-1_per_GPa": null, "highest_mode_gruneisen_parameter": null, "least_gruneisen_parameter_of_modes_from_50_cm-1": null, "modes": [{"frequency_cm-1": -173, "symmetry": "Eu", "allowed_in": "infrared", "gruneisen_parameter": null, "slope_cm-1_per_GPa": null, "kinetic_energy_and_motion": "O 72%, Bi 27%"}, {"frequency_cm-1": -117, "symmetry": "Eg", "allowed_in": "Raman", "gruneisen_parameter": null, "slope_cm-1_per_GPa": null, "kinetic_energy_and_motion": "Bi 68%, O 31%"}, {"frequency_cm-1": -41, "symmetry": "Eu", "allowed_in": "infrared", "gruneisen_parameter": null, "slope_cm-1_per_GPa": null, "kinetic_energy_and_motion": "Bi 80%"}, {"frequency_cm-1": 27, "symmetry": "Eg", "allowed_in": "Raman", "gruneisen_parameter": null, "slope_cm-1_per_GPa": null, "kinetic_energy_and_motion": "Bi 81%"}, {"frequency_cm-1": 51, "symmetry": "A2u", "allowed_in": "infrared", "gruneisen_parameter": null, "slope_cm-1_per_GPa": null, "kinetic_energy_and_motion": "Bi 68%, O 24%"}, {"frequency_cm-1": 83, "symmetry": "Eg", "allowed_in": "Raman", "gruneisen_parameter": null, "slope_cm-1_per_GPa": null, "kinetic_energy_and_motion": "O 38%, Bi 37%, Ti 25%"}, {"frequency_cm-1": 89, "symmetry": "A1g", "allowed_in": "Raman", "gruneisen_parameter": null, "slope_cm-1_per_GPa": null, "kinetic_energy_and_motion": "Bi 77%"}, {"frequency_cm-1": 100, "symmetry": "Eu", "allowed_in": "infrared", "gruneisen_parameter": null, "slope_cm-1_per_GPa": null, "kinetic_energy_and_motion": "O 79%, Ti 15%"}, {"frequency_cm-1": 128, "symmetry": "A2u", "allowed_in": "infrared", "gruneisen_parameter": null, "slope_cm-1_per_GPa": null, "kinetic_energy_and_motion": "Bi 49%, O 33%, Ti 18%"}, {"frequency_cm-1": 138, "symmetry": "B2u", "allowed_in": "neither Raman nor infrared", "gruneisen_parameter": null, "slope_cm-1_per_GPa": null, "kinetic_energy_and_motion": "O 100%"}, {"frequency_cm-1": 139, "symmetry": "Eu", "allowed_in": "infrared", "gruneisen_parameter": null, "slope_cm-1_per_GPa": null, "kinetic_energy_and_motion": "Ti 71%, O 28%"}, {"frequency_cm-1": 150, "symmetry": "Eu", "allowed_in": "infrared", "gruneisen_parameter": null, "slope_cm-1_per_GPa": null, "kinetic_energy_and_motion": "O 81%"}, {"frequency_cm-1": 164, "symmetry": "A1g", "allowed_in": "Raman", "gruneisen_parameter": null, "slope_cm-1_per_GPa": null, "kinetic_energy_and_motion": "Bi 92%"}, {"frequency_cm-1": 184, "symmetry": "Eg", "allowed_in": "Raman", "gruneisen_parameter": null, "slope_cm-1_per_GPa": null, "kinetic_energy_and_motion": "O 85%"}, {"frequency_cm-1": 204, "symmetry": "A2u", "allowed_in": "infrared", "gruneisen_parameter": null, "slope_cm-1_per_GPa": null, "kinetic_energy_and_motion": "Ti 56%, O 40%"}, {"frequency_cm-1": 207, "symmetry": "Eu", "allowed_in": "infrared", "gruneisen_parameter": null, "slope_cm-1_per_GPa": null, "kinetic_energy_and_motion": "O 51%, Ti 43%"}, {"frequency_cm-1": 209, "symmetry": "A1g", "allowed_in": "Raman", "gruneisen_parameter": null, "slope_cm-1_per_GPa": null, "kinetic_energy_and_motion": "Ti 48%, Bi 28%, O 24%"}, {"frequency_cm-1": 231, "symmetry": "Eg", "allowed_in": "Raman", "gruneisen_parameter": null, "slope_cm-1_per_GPa": null, "kinetic_energy_and_motion": "Ti 56%, O 39%"}, {"frequency_cm-1": 236, "symmetry": "Eu", "allowed_in": "infrared", "gruneisen_parameter": null, "slope_cm-1_per_GPa": null, "kinetic_energy_and_motion": "O 69%, Ti 31%"}, {"frequency_cm-1": 259, "symmetry": "Eg", "allowed_in": "Raman", "gruneisen_parameter": null, "slope_cm-1_per_GPa": null, "kinetic_energy_and_motion": "O 95%"}, {"frequency_cm-1": 286, "symmetry": "B1g", "allowed_in": "Raman", "gruneisen_parameter": null, "slope_cm-1_per_GPa": null, "kinetic_energy_and_motion": "O 100%"}, {"frequency_cm-1": 286, "symmetry": "B2u", "allowed_in": "neither Raman nor infrared", "gruneisen_parameter": null, "slope_cm-1_per_GPa": null, "kinetic_energy_and_motion": "O 100%"}, {"frequency_cm-1": 330, "symmetry": "Eu", "allowed_in": "infrared", "gruneisen_parameter": null, "slope_cm-1_per_GPa": null, "kinetic_energy_and_motion": "O 96%"}, {"frequency_cm-1": 331, "symmetry": "A2u", "allowed_in": "infrared", "gruneisen_parameter": null, "slope_cm-1_per_GPa": null, "kinetic_energy_and_motion": "Ti 54%, O 45%"}, {"frequency_cm-1": 423, "symmetry": "B1g", "allowed_in": "Raman", "gruneisen_parameter": null, "slope_cm-1_per_GPa": null, "kinetic_energy_and_motion": "O 100%"}, {"frequency_cm-1": 448, "symmetry": "A2u", "allowed_in": "infrared", "gruneisen_parameter": null, "slope_cm-1_per_GPa": null, "kinetic_energy_and_motion": "O 82%, Ti 17%"}, {"frequency_cm-1": 480, "symmetry": "A1g", "allowed_in": "Raman", "gruneisen_parameter": null, "slope_cm-1_per_GPa": null, "kinetic_energy_and_motion": "O 87%"}, {"frequency_cm-1": 491, "symmetry": "Eg", "allowed_in": "Raman", "gruneisen_parameter": null, "slope_cm-1_per_GPa": null, "kinetic_energy_and_motion": "O 100%"}, {"frequency_cm-1": 511, "symmetry": "A2u", "allowed_in": "infrared", "gruneisen_parameter": null, "slope_cm-1_per_GPa": null, "kinetic_energy_and_motion": "O 94%"}, {"frequency_cm-1": 589, "symmetry": "Eu", "allowed_in": "infrared", "gruneisen_parameter": null, "slope_cm-1_per_GPa": null, "kinetic_energy_and_motion": "O 96%; stretches Ti–O"}, {"frequency_cm-1": 592, "symmetry": "Eg", "allowed_in": "Raman", "gruneisen_parameter": null, "slope_cm-1_per_GPa": null, "kinetic_energy_and_motion": "O 96%; stretches Ti–O"}, {"frequency_cm-1": 603, "symmetry": "Eu", "allowed_in": "infrared", "gruneisen_parameter": null, "slope_cm-1_per_GPa": null, "kinetic_energy_and_motion": "O 98%; stretches Ti–O"}, {"frequency_cm-1": 603, "symmetry": "A2u", "allowed_in": "infrared", "gruneisen_parameter": null, "slope_cm-1_per_GPa": null, "kinetic_energy_and_motion": "O 86%; stretches Ti–O"}, {"frequency_cm-1": 644, "symmetry": "A1g", "allowed_in": "Raman", "gruneisen_parameter": null, "slope_cm-1_per_GPa": null, "kinetic_energy_and_motion": "O 99%; stretches Ti–O"}, {"frequency_cm-1": 784, "symmetry": "A2u", "allowed_in": "infrared", "gruneisen_parameter": null, "slope_cm-1_per_GPa": null, "kinetic_energy_and_motion": "O 78%, Ti 22%; stretches Ti–O"}, {"frequency_cm-1": 833, "symmetry": "A1g", "allowed_in": "Raman", "gruneisen_parameter": null, "slope_cm-1_per_GPa": null, "kinetic_energy_and_motion": "O 74%, Ti 26%; stretches Ti–O"}], "bulk_modulus_GPa": 140, "percent_change_of_axes_for_1_percent_of_volume": {"a": 0.2, "c": 0.59}}, "ground_state": {"method": "r²SCAN", "program": "dft", "energy_above_hull_meV_per_atom": 58, "magnetic_order": "none"}, "notes_on_the_results": {"notes": ["The line at 27 cm⁻¹ would turn imaginary within the range of volume, so its slope holds only close to the relaxed crystal.", "An imaginary frequency means that in r²SCAN the crystal would distort along that vibration. Moving the atoms along the vibration at 173i cm⁻¹ would lower the space group to Imm2 or Fmm2, or further, depending on how its components are combined.", "No shift counts as a value, since the structure is unstable as calculated.", "Its harmonic spectrum, by frozen waves, has a mode of 229i cm⁻¹ at q = (1/2, 1/2, 0), so the crystal may distort at 0 K, and all of this is for the undistorted structure.", "The remaining notes are on the crystal's structure and ground state.", "The crystal lies 58 meV per atom above another structure of this formula, one from the Materials Project in space group Pc."]}, "run_times": {"this_property": ["r²SCAN relaxation in a fixed cell, 5 runs (19 atoms, 200 k-points): from 10 s (4 steps) to 18 s (7 steps) on 16 vCPUs, summing to 73 s.", "r²SCAN DFPT Γ-point phonons with their ground state, 3 runs (19 atoms, 81 k-points): 23 to 47 s each on 16 vCPUs (AMD EPYC), summing to 1.9 min.", "Together these used 50 vCPU-minutes."]}}